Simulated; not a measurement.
{"material": "amorphous SiO₂/largely crystalline HfO₂ with an oxide layer of 75% Sr and 25% Nb", "family": "dipole layers between amorphous silica and largely crystalline hafnia", "design": {"dopant": "Nb", "codopant": "Sr", "share": 75}, "added_cations_1e14_per_cm2": {"Nb": 1.81, "Sr": 5.44}, "method": "Learned potentials made this structure. NEP89 quenched the two films, and PET-MAD relaxed them, and then, with every mass set to 25 u, melted the middle of the stack at 5000 K, held it at 3200 K for 4.5 ps, cooled it to 1400 K in 9 ps and then to 100 K, and relaxed it. r²SCAN at 500 eV (PAW, Γ point, dipole correction) then relaxed it for up to 12 steps, towards 0.12 eV/Å. Atoms tagged 0 stayed where the potentials put them, and those tagged 2 moved as one body. The undoped stacks' and crystalline oxides' values were calculated beforehand in the DFT code, with the same PAW files. A threshold shift is the vacuum step of a blank, which is the same stack with a layer of HfO₂, less this stack's.", "check_against_measurements": "This method missed its check: for six elements, differences between mean shifts were 0.32 V off, where 0.25 was allowed and predicting no change gives 0.44. That supports a large change's direction, and not its size. The other quantities are unchecked. No measured shift was compared for Nb. Measured with Sr alone, in other stacks: the most negative of five caps of unknown dose (Kirsch et al., Applied Physics Letters, 2008), whose shifts were 0.25 to 0.6 V in size (Sivasubramani et al., VLSI Symposium 2007).", "limits": "There is no silicon channel, gate metal or fixed charge, and the layer was put at the interface by hand. The potentials have no explicit long-range electrostatics. PET-MAD's energies favour large dipoles more than r²SCAN's do, so it probably exaggerates differences between layers. The slab's free faces can set its gap. The melt's height is fixed by an assumed volume for each oxide, which the added thickness mostly repeats.", "note": "This is one small glass. Its step scatters from glass to glass by 0.6 to 1.2 V, depending on the layer, so only the mean of many is a prediction. A state's shares are as the DFT code divides it among the atoms, and another division would give other shares.", "zero_of_the_shifts": "The blank only adds HfO₂ to HfO₂, which should shift nothing, yet its vacuum step lies 0.26 ± 0.05 V from that of the stack with no layer, for an unknown cause. So the zero of these shifts is unsure by about that much, and those from the blank were mostly more negative than the measured ones.", "threshold_shift_of_all_cells_V": {"mean": -0.974, "standard_error": 0.083, "cells": 128, "mean_from_the_stack_with_no_layer": -0.709}, "r2SCAN": {"vacuum_step_hafnia_less_silica_eV": -0.737, "slab_gap_eV": 3.522, "highest_filled_state_shares": {"O": 0.93, "Si": 0.0, "Hf": 0.04, "Sr": 0.01, "Nb": 0.01}, "lowest_empty_state_shares": {"O": 0.36, "Si": 0.0, "Hf": 0.05, "Sr": 0.02, "Nb": 0.57}, "threshold_shift_V": -0.871, "largest_force_left_eV_per_angstrom": 0.087, "dopants": {"Nb": {"effective_coordination_number": 4.43, "oxygen_bond_angstrom": 1.918, "share_of_its_oxygens_on_Si": 0.1, "share_of_its_oxygens_on_Hf": 0.6}, "Sr": {"effective_coordination_number": 5.32, "oxygen_bond_angstrom": 2.518, "share_of_its_oxygens_on_Si": 0.36, "share_of_its_oxygens_on_Hf": 0.61}}, "Si_O_Si_bridges": 45, "oxygens_on_one_Si": 6, "O_O_bonds": 0}, "structure_from_the_learned_potentials": {"cell_angstrom": [10.5, 10.5, 29.0], "elements": "O O O Si O Si O Si O O O Si Si O Si O Si O O Si O O O Si Si O O O Si Si O Si O Si O Si O Si O Si O O Si O Si O O O O Si O O O O O O O O O O Si O Si O Si O O O O O Si O Hf Hf O Hf O O O O O O Hf O Hf Hf O Hf O Hf O O O O O Hf Hf Hf O O Hf O Hf O O O O Hf Hf O O O Hf O O O Hf O O Hf O O O Hf O O O O O O Hf O Hf O O O Hf O O Hf O O Hf O Sr Nb Sr O Sr O Sr O Sr O O O Sr O O O Nb O O", "tags": "1110100110100011111010010000001110010101011001001011010100111100100011102221121221221211112211121112121211212121221211222122212121112122121212211111111111111111111", "positions_angstrom": [[2.377, 5.916, 9.767], [2.425, 2.851, 13.031], [4.506, 0.256, 9.643], [3.048, 6.274, 8.35], [8.584, 7.152, 10.403], [3.704, 4.766, 5.884], [3.866, 1.414, 7.395], [4.632, 0.88, 11.123], [3.43, 7.708, 11.384], [5.513, 8.206, 5.27], [9.915, 3.28, 13.904], [8.765, 9.824, 6.203], [5.03, 0.634, 8.212], [2.208, 0.648, 5.446], [1.542, 7.505, 13.521], [6.175, 0.711, 11.616], [5.755, 7.506, 8.858], [9.741, 9.285, 9.291], [8.256, 1.462, 9.818], [8.962, 6.721, 6.394], [6.043, 6.381, 10.005], [8.94, 5.704, 7.673], [10.147, 10.12, 5.358], [2.696, 6.215, 11.302], [7.987, 1.631, 8.189], [7.657, 6.452, 5.423], [0.04, 3.918, 8.831], [5.44, 9.821, 7.32], [5.764, 9.775, 5.713], [8.961, 4.293, 8.47], [1.7, 8.944, 12.756], [8.371, 8.703, 9.985], [0.592, 1.226, 9.222], [3.611, 1.467, 5.795], [2.461, 5.691, 5.282], [7.49, 5.91, 10.651], [8.666, 0.412, 7.392], [7.769, 0.78, 11.213], [1.766, 6.825, 7.528], [0.659, 10.09, 9.025], [6.324, 6.992, 7.467], [8.08, 4.603, 9.817], [3.048, 3.348, 11.69], [6.371, 1.542, 8.262], [6.106, 6.777, 5.862], [8.319, 1.556, 12.528], [8.414, 3.063, 7.54], [5.112, 5.533, 5.459], [3.587, 10.414, 11.87], [1.471, 6.856, 5.919], [6.841, 8.719, 9.296], [1.753, 9.488, 10.108], [4.819, 0.511, 5.118], [3.564, 4.948, 11.818], [8.879, 8.308, 6.799], [4.368, 2.449, 11.277], [3.632, 4.993, 7.505], [3.628, 3.132, 5.472], [1.366, 6.389, 12.277], [10.333, 2.565, 11.342], [2.624, 9.181, 11.455], [8.222, 9.723, 11.258], [1.202, 9.896, 5.865], [1.726, 8.403, 5.385], [9.883, 2.086, 12.858], [1.096, 9.805, 7.469], [4.09, 7.516, 8.548], [7.354, 10.024, 5.386], [0.053, 0.755, 13.557], [2.106, 3.205, 10.338], [0.621, 2.729, 9.92], [10.402, 6.494, 5.652], [4.05, 9.414, 23.448], [9.306, 9.409, 23.46], [5.196, 0.66, 23.882], [3.095, 9.471, 19.741], [6.747, 4.154, 20.278], [0.27, 2.408, 22.063], [1.735, 9.451, 18.22], [5.522, 5.912, 22.063], [5.192, 4.163, 23.877], [6.798, 6.254, 18.006], [4.046, 5.91, 23.447], [8.052, 2.409, 21.877], [0.097, 9.823, 14.987], [1.387, 0.66, 22.345], [5.951, 8.099, 16.085], [0.303, 7.977, 18.529], [4.86, 9.348, 14.152], [5.326, 7.654, 18.075], [0.273, 9.41, 22.065], [8.047, 5.912, 21.876], [7.18, 9.03, 17.966], [9.215, 7.329, 19.57], [4.61, 5.187, 15.42], [1.382, 7.659, 22.341], [3.964, 9.541, 15.843], [2.961, 2.296, 19.698], [6.712, 7.696, 20.252], [2.756, 0.665, 23.821], [0.497, 0.685, 18.331], [10.449, 7.655, 23.875], [2.743, 6.077, 19.651], [5.192, 7.661, 23.879], [2.08, 10.052, 15.338], [9.875, 2.067, 19.188], [8.01, 0.661, 23.838], [5.534, 0.919, 18.329], [4.047, 2.41, 23.45], [1.678, 0.658, 20.208], [2.795, 5.907, 21.858], [8.351, 9.509, 14.939], [1.384, 4.158, 22.343], [2.801, 9.421, 21.86], [5.068, 0.752, 16.293], [5.527, 9.413, 22.068], [8.054, 2.611, 19.619], [2.009, 4.167, 20.068], [2.753, 4.162, 23.816], [9.304, 2.406, 23.46], [0.267, 5.908, 22.06], [9.82, 9.762, 19.205], [8.007, 7.661, 23.833], [6.638, 4.161, 22.359], [10.449, 4.157, 23.878], [0.171, 7.734, 14.309], [2.8, 2.408, 21.859], [1.913, 2.11, 17.972], [2.753, 7.662, 23.811], [1.394, 6.298, 18.141], [8.011, 9.246, 19.76], [1.8, 4.615, 16.003], [9.302, 5.907, 23.459], [4.217, 0.655, 19.995], [8.006, 4.16, 23.833], [8.056, 9.418, 21.877], [7.785, 5.89, 19.713], [10.454, 0.658, 23.88], [1.575, 7.735, 20.253], [6.642, 0.662, 22.362], [4.55, 2.651, 18.543], [5.526, 2.411, 22.069], [6.637, 7.662, 22.36], [8.804, 4.421, 18.864], [5.902, 4.164, 17.25], [7.911, 8.135, 16.131], [9.407, 5.598, 13.505], [7.342, 5.709, 12.218], [0.425, 4.079, 17.989], [2.768, 6.974, 14.432], [6.545, 0.504, 14.313], [9.779, 8.239, 16.804], [1.685, 2.276, 15.109], [7.918, 6.609, 15.133], [7.037, 0.605, 20.058], [3.575, 7.722, 16.793], [5.505, 6.909, 13.796], [4.534, 9.582, 18.139], [7.133, 2.145, 17.93], [4.073, 7.632, 19.748], [3.116, 5.889, 16.178], [10.368, 0.669, 16.434], [3.997, 5.6, 18.051]]}, "structure_after_r2SCAN": {"cell_angstrom": [10.5, 10.5, 29.0], "elements": "O O O Si O Si O Si O O O Si Si O Si O Si O O Si O O O Si Si O O O Si Si O Si O Si O Si O Si O Si O O Si O Si O O O O Si O O O O O O O O O O Si O Si O Si O O O O O Si O Hf Hf O Hf O O O O O O Hf O Hf Hf O Hf O Hf O O O O O Hf Hf Hf O O Hf O Hf O O O O Hf Hf O O O Hf O O O Hf O O Hf O O O Hf O O O O O O Hf O Hf O O O Hf O O Hf O O Hf O Sr Nb Sr O Sr O Sr O Sr O O O Sr O O O Nb O O", "tags": "1110100110100011111010010000001110010101011001001011010100111100100011102221121221221211112211121112121211212121221211222122212121112122121212211111111111111111111", "positions_angstrom": [[2.374, 5.89, 9.748], [2.446, 2.833, 12.991], [4.492, 0.225, 9.624], [3.048, 6.274, 8.35], [8.559, 7.143, 10.412], [3.704, 4.766, 5.884], [3.866, 1.414, 7.395], [4.6, 0.864, 11.098], [3.409, 7.7, 11.36], [5.513, 8.206, 5.27], [9.873, 3.258, 13.888], [8.765, 9.824, 6.203], [5.03, 0.634, 8.212], [2.208, 0.648, 5.446], [1.469, 7.499, 13.422], [6.144, 0.667, 11.572], [5.75, 7.503, 8.858], [9.732, 9.274, 9.288], [8.256, 1.445, 9.806], [8.962, 6.721, 6.394], [6.028, 6.366, 9.99], [8.94, 5.704, 7.673], [10.147, 10.12, 5.358], [2.682, 6.202, 11.28], [7.987, 1.631, 8.189], [7.657, 6.452, 5.423], [0.04, 3.918, 8.831], [5.44, 9.821, 7.32], [5.764, 9.775, 5.713], [8.961, 4.293, 8.47], [1.59, 8.925, 12.635], [8.364, 8.694, 9.99], [0.568, 1.221, 9.22], [3.611, 1.467, 5.795], [2.461, 5.691, 5.282], [7.472, 5.894, 10.638], [8.666, 0.412, 7.392], [7.741, 0.768, 11.192], [1.766, 6.825, 7.528], [0.642, 10.088, 9.016], [6.324, 6.992, 7.467], [8.067, 4.596, 9.803], [3.056, 3.338, 11.652], [6.371, 1.542, 8.262], [6.106, 6.777, 5.862], [8.255, 1.596, 12.484], [8.414, 3.063, 7.54], [5.112, 5.533, 5.459], [3.514, 10.43, 11.825], [1.471, 6.856, 5.919], [6.834, 8.714, 9.298], [1.765, 9.467, 10.036], [4.819, 0.511, 5.118], [3.561, 4.938, 11.786], [8.879, 8.308, 6.799], [4.377, 2.442, 11.227], [3.632, 4.993, 7.505], [3.628, 3.132, 5.472], [1.325, 6.354, 12.204], [10.308, 2.601, 11.324], [2.593, 9.172, 11.404], [8.214, 9.718, 11.258], [1.202, 9.896, 5.865], [1.726, 8.403, 5.385], [9.829, 2.086, 12.818], [1.096, 9.805, 7.469], [4.09, 7.516, 8.548], [7.354, 10.024, 5.386], [-0.006, 0.733, 13.439], [2.105, 3.185, 10.311], [0.61, 2.729, 9.912], [10.402, 6.494, 5.652], [3.912, 9.503, 23.234], [9.168, 9.498, 23.246], [5.058, 0.75, 23.668], [2.969, 9.556, 19.541], [6.615, 4.25, 20.055], [0.132, 2.498, 21.849], [1.614, 9.535, 18.025], [5.384, 6.002, 21.848], [5.054, 4.253, 23.663], [6.744, 6.388, 17.775], [3.908, 6.0, 23.233], [7.914, 2.499, 21.663], [-0.018, 9.798, 14.89], [1.249, 0.75, 22.131], [5.838, 8.17, 15.917], [0.198, 8.058, 18.344], [4.78, 9.391, 13.982], [5.222, 7.73, 17.947], [0.135, 9.5, 21.85], [7.909, 6.002, 21.662], [7.084, 9.141, 17.766], [9.1, 7.412, 19.376], [4.553, 5.23, 15.276], [1.244, 7.749, 22.127], [3.87, 9.548, 15.665], [2.828, 2.396, 19.481], [6.57, 7.776, 20.015], [2.618, 0.755, 23.606], [0.359, 0.768, 18.171], [10.311, 7.745, 23.661], [2.62, 6.156, 19.451], [5.054, 7.751, 23.664], [1.969, 10.02, 15.187], [9.734, 2.161, 19.005], [7.872, 0.751, 23.624], [5.388, 1.006, 18.127], [3.909, 2.5, 23.235], [1.547, 0.756, 20.0], [2.657, 5.997, 21.644], [8.226, 9.476, 14.756], [1.245, 4.248, 22.128], [2.663, 9.511, 21.646], [4.888, 0.811, 16.103], [5.389, 9.503, 21.854], [7.908, 2.684, 19.414], [1.862, 4.252, 19.857], [2.614, 4.252, 23.602], [9.166, 2.496, 23.245], [0.129, 5.997, 21.845], [9.711, 9.835, 19.041], [7.869, 7.751, 23.619], [6.5, 4.251, 22.145], [10.311, 4.247, 23.663], [0.101, 7.688, 14.213], [2.662, 2.498, 21.645], [1.773, 2.193, 17.764], [2.615, 7.752, 23.596], [1.291, 6.378, 17.93], [7.893, 9.335, 19.557], [1.72, 4.673, 15.817], [9.163, 5.996, 23.244], [4.077, 0.751, 19.781], [7.868, 4.25, 23.619], [7.918, 9.508, 21.663], [7.687, 5.976, 19.499], [10.315, 0.748, 23.666], [1.444, 7.818, 20.047], [6.504, 0.752, 22.148], [4.417, 2.745, 18.32], [5.388, 2.501, 21.855], [6.499, 7.752, 22.146], [8.634, 4.49, 18.598], [5.863, 4.257, 17.09], [7.784, 8.143, 15.994], [9.376, 5.57, 13.471], [7.306, 5.667, 12.196], [0.282, 4.167, 17.768], [2.734, 7.027, 14.302], [6.464, 0.561, 14.242], [9.689, 8.342, 16.613], [1.65, 2.241, 15.043], [7.823, 6.587, 15.045], [6.9, 0.693, 19.855], [3.48, 7.755, 16.657], [5.464, 6.935, 13.641], [4.435, 9.644, 17.964], [7.006, 2.193, 17.714], [3.936, 7.718, 19.574], [3.052, 5.921, 16.029], [10.25, 0.697, 16.271], [3.924, 5.65, 17.913]]}, "run_times": ["melt and quench of 2 cells with the learned potential PET-MAD, 64 runs (163 atoms): 3,030 to 8,620 s each on 4 vCPUs (AMD EPYC, Intel Xeon).", "r²SCAN relaxation, 128 runs (163 atoms): 146 to 1,236 s each on 16 vCPUs (AMD EPYC, Intel Xeon).", "HSE06 single point, 4 runs (163 atoms): 432 to 804 s each on 16 vCPUs (AMD EPYC)."]}